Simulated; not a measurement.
{"formula": "Ca2BiFeO6", "space_group": "C2/m", "property": "surface energy and band edges", "of": {"face": "(1 1 1)", "termination": "O, with O at 0.10 Å and O at 0.78 Å beneath it as cut"}, "method": {"name": "r²SCAN+U (U = 2.5 eV on Fe) on a slab, with HSE06 for the band edges that are marked so", "program": "dft", "known_error": "Magnets with a gap are untested, and on ten faces of other crystals ionisation energies were on average 0.8 eV too low in r²SCAN and 0.4 eV off in HSE06, and up to 1.7 and 1.1 too low. No slab in those tests had a U."}, "notes": ["The slab was started in the crystal's magnetic order, and no other was tried at the face.", "The band edges are the crystal's own, and leave out the face's states in the gap.", "The moments are sizes, for each element's outermost atoms, however deep those lie. Each is within a sphere whose radius is about 0.4 of its atom's shortest bond, so a change in that bond at the face changes the value by that alone.", "The cut breaks 9.0 Ca–O (2.42 to 2.91 Å), 4.5 Bi–O (2.09 Å) and 4.5 Fe–O (2.05 Å) bonds per nm², for the two new faces together.", "With a U, the d or f electrons at a face may have several states, and no other was sought.", "The slab is bare and stoichiometric. A learned potential (PET-OMat) chose its cut and starting positions, from which r²SCAN+U relaxed it, with its middle held. A reconstruction may have been missed.", "The remaining notes are on the crystal's structure and ground state.", "In our tests on oxides, the gap in r²SCAN with a U missed measured ones by 0.5 eV on average, and was about as often too wide as too narrow.", "r²SCAN+U can choose the wrong magnetic order, or give one to a crystal that really has none."], "values": {"surface_energy_J_per_m2": 1.0, "ionisation_energy_eV": 5.94, "electron_affinity_eV": 4.59, "ionisation_energy_hse06_eV": 6.38, "electron_affinity_hse06_eV": 4.25, "gap_at_face_eV": 0.55, "empty_surface_states_below_conduction_bottom_eV": 0.79, "tensile_surface_stress_averaged_over_directions_N_per_m": 0.7, "outer_atoms_move_out_from_slab_middle_A": {"O": -0.2}, "moment_within_spheres_of_topmost_atoms_μB": {"Fe": 3.12}, "their_moment_within_spheres_in_the_crystal_μB": {"Fe": 3.96}}, "structure": {"cell": {"a": 9.647, "b": 5.623, "c": 5.609, "beta": 124.72}, "sites": [["Ca", "4i", 0.2482, 0, 0.7254], ["Bi", "2a", 0, 0, 0], ["Fe", "2d", 0, 0.5, 0.5], ["O", "4i", 0.255, 0, 0.1455], ["O", "8j", 0.0616, 0.255, 0.3178]], "relaxed_in": "r²SCAN+U (U = 2.5 eV on Fe)", "starting_structure": "a calculated one from the Alexandria database", "slab": {"atoms": 60, "thickness_A": 16.9, "surface_cell": {"a": 5.59, "b": 7.93, "gamma": 89.5}}}, "ground_state": {"method": "r²SCAN+U", "program": "dft", "energy_above_hull_meV_per_atom": 19, "magnetic_order": "antiferromagnetic"}, "notes_on_the_results": {"notes": ["The values leave out spin–orbit coupling, which takes the crystal's gap from 1.34 to 1.35 eV, and can move both band edges."]}, "run_times": {"this_property": ["The learned potential PET-OMat, first guess at the structure, which DFT may not use (20 atoms): 7 s on 4 vCPUs (AMD EPYC).", "The learned potential PET-OMat, screening and relaxations of candidate slabs, 5 runs: from 61 s (at most 96 atoms, 1 face) to 12 min (at most 200 atoms, 4 faces) on 16 vCPUs, summing to 24 min.", "r²SCAN+U relaxation in a fixed cell, 7 runs (spin-polarised, cell with vacuum): from 68 s (60 atoms, 6 k-points, 6 steps) to 5.8 min (100 atoms, 12 k-points, 9 steps) on 16 vCPUs (AMD EPYC), summing to 17 min.", "r²SCAN+U single point, 16 runs (spin-polarised): from 14 s (20 atoms, 72 k-points) to 9.6 min (100 atoms, 60 k-points, cell with vacuum) on 16 vCPUs, summing to 33 min.", "r²SCAN+U single point with band energies, 4 runs (spin-polarised): from 8 s (20 atoms, 36 k-points, bands at 1 k-point) to 7.0 min (100 atoms, 12 k-points, bands at 22 k-points, cell with vacuum) on 16 vCPUs (AMD EPYC), summing to 18 min.", "HSE06 single point with band energies (20 atoms, 36 k-points, bands at 4 k-points, spin-polarised): 40 s on 16 vCPUs (AMD EPYC).", "HSE06 single point, 2 runs (spin-polarised, cell with vacuum): 3.5 min (40 atoms, 9 k-points) and 4.2 min (60 atoms, 6 k-points) on 16 vCPUs (AMD EPYC).", "Together these used 27 vCPU-hours.", "These runs were for 5 cuts of its faces together."]}}